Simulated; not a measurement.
{"formula": "Y5MgIn6", "space_group": "Immm", "property": "relaxed structure and formation energy", "method": {"name": "r²SCAN", "program": "dft", "known_error": "On alloys and other crystals with few anions or none in our tests, it missed measured formation enthalpies by 0.05 eV per atom and volumes by 1.5% on average. Its competing phases and elements may have used any of our builds. Put on one zero, their energies agreed within 0.13 meV per atom in nine of ten, but about one magnetic run in fifty ended in another state."}, "notes": ["The hull is built from a list of measured and predicted phases of these elements, in the same method. Most of those were relaxed by a learned potential and then loosely by DFT, which in a few left the potential's cell as it was.", "In our tests the cohesive energies of 22 transition metals missed by 0.4 eV per atom on average, and a compound carries its elements' errors in proportion.", "The states at the Fermi level are averaged over about 0.1 eV.", "A label such as Y1 counts that element's sites, in the structure's order.", "The formation energy is relative to hcp Y (ferromagnetic in r²SCAN, unlike the real metal; the moments lower that metal by about 40 meV per Y atom), hcp Mg and tetragonal In.", "Our list of phases has no other structure of this formula, so none was compared."], "structure": {"cell": {"a": 4.822, "b": 8.785, "c": 14.612}, "sites": [["Y", "2a", 0, 0, 0], ["Y", "4i", 0, 0, 0.3449], ["Y", "4j", 0.5, 0, 0.169], ["Mg", "2d", 0.5, 0, 0.5], ["In", "4h", 0, 0.2511, 0.5], ["In", "8l", 0, 0.2496, 0.1677]], "relaxed_in": "r²SCAN", "before_relaxation": {"source": "a calculated one from the Alexandria database", "space_group": "C2/m", "cell": {"a": 16.709, "b": 7.468, "c": 5.281, "beta": 107.76}, "sites": [["Y", "2a", 0, 0, 0], ["Y", "4i", 0.167, 0, 0.6659], ["Y", "4i", 0.3356, 0, 0.336], ["Mg", "2b", 0, 0.5, 0], ["In", "4h", 0, 0.2571, 0.5], ["In", "8j", 0.163, 0.2553, 0.1623]]}}, "values": {"formation_energy_eV_per_atom": -0.546, "energy_above_hull_meV_per_atom": 51, "cohesive_energy_eV_per_atom": 3.6, "band_gap_eV": 0.0, "states_at_fermi_level_per_eV_per_atom": 0.56, "unenhanced_sommerfeld_coefficient_mJ_per_K2_per_mol_of_atoms": 1.31, "density_g_per_cm3": 6.21, "volume_Å3_per_atom": 25.79, "magnetic_order": "none", "dimensions_of_bonding": 3, "is_polar": false, "nearest_neighbours_Å": {"Y–In": 3.16, "Mg–In": 3.27}, "neighbours": {"Y1": "8 In (4 at 3.25 and 4 at 3.29 Å) and 4 Y at 3.45 Å [cuboctahedron]", "Y2": "8 In (2 at 3.16, 4 at 3.27 and 2 at 3.39 Å), 2 Mg at 3.31 Å and 2 Y at 3.52 Å [cuboctahedron]", "Y3": "8 In (2 at 3.25, 4 at 3.26 and 2 at 3.30 Å) and 4 Y (2 at 3.45 and 2 at 3.52 Å) [cuboctahedron]", "Mg": "8 In (4 at 3.27 and 4 at 3.29 Å) and 4 Y at 3.31 Å [cuboctahedron]", "In1": "6 Y (2 at 3.16, 2 at 3.25 and 2 at 3.30 Å), 2 Mg at 3.27 Å and 4 In at 3.44 Å [cuboctahedron]", "In2": "7 Y at 3.25 to 3.39 Å, 1 Mg at 3.29 Å and 4 In (2 at 3.41 and 2 at 3.44 Å) [cuboctahedron]"}, "lowest_mixture_of_other_formulas": [{"formula": "YIn", "space_group": "Cmcm", "share_of_atoms": 0.417, "formation_energy_eV_per_atom": -0.621, "structure_is_by_analogy": true}, {"formula": "Y3In5", "space_group": "Pnma", "share_of_atoms": 0.333, "formation_energy_eV_per_atom": -0.621, "structure_is_from": "the Materials Project"}, {"formula": "YMgIn", "space_group": "P-62m", "share_of_atoms": 0.25, "formation_energy_eV_per_atom": -0.524, "structure_is_from": "the Materials Project"}], "energy_above_that_mixture_meV_per_atom": 51}, "notes_on_the_results": {"notes": ["DFT reaches this structure both by itself and after a learned potential has taken the relaxation's first steps. No distortion of lower symmetry was looked for, except any that an order of spins or orbitals brings, so the crystal may be unstable against one.", "The crystal's relaxation began in space group C2/m with 12 atoms in the primitive cell, and ended within 0.03 Å of the higher symmetry of space group Immm.", "The YIn in the mixture lies 17 meV per atom below a measured form, which is in space group Pm-3m (COD 1539397).", "No lower state came from starting with parallel or opposed spins."]}, "run_times": {"relaxation_and_ground_state": ["The learned potential PET-MAD, first guess at the structure, which DFT may not use (12 atoms): 17 s on 4 vCPUs (AMD EPYC).", "r²SCAN single point, 3 runs (12 atoms): from 20 s (120 k-points, light settings) to 32 s (32 k-points, spin-polarised) on 4 vCPUs (Intel Xeon), summing to 83 s.", "r²SCAN single point, 8 runs (12 atoms, 120 k-points, spin-polarised, light settings): 9 to 33 s each on 16 vCPUs, summing to 2.2 min.", "r²SCAN relaxation, 3 runs (12 atoms): from 12 s (48 k-points, 3 steps) to 40 s (320 k-points, 14 steps) on 16 vCPUs, summing to 84 s.", "r²SCAN single point with band energies (12 atoms, 144 k-points, bands at 218 k-points): 14 s on 16 vCPUs (AMD EPYC).", "Together these used 68 vCPU-minutes."]}}